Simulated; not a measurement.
{"formula": "NaTcF5", "space_group": "C2/c", "property": "electric field gradients and quadrupole couplings", "method": {"name": "r²SCAN", "program": "dft", "known_error": "In our tests on 74 crystals, none a known magnet or with a U, 83 quadrupole couplings lay typically 10% from the measured ones, but small ones can be far off, and in four salts with nearly degenerate d orbitals Fe's Mössbauer splittings were mostly 1.6 to 3 times too large."}, "notes": ["The gradients are for atoms at rest. Vzz is the tensor's principal value of largest size. A coupling is the size of eQVzz/h, for the isotope's tabulated quadrupole moment Q (Stone, IAEA, INDC(NDS)-0833, 2021). A site's number counts its element's sites in the structure's order.", "The gradients are those of the magnetic state, whose order, uneven filling of the orbitals or slight distortion can give a site a gradient or an asymmetry that the structure's symmetry forbids. Where it makes a site's atoms differ, the largest is given. An NQR line leaves out the hyperfine field of that order, which would split it.", "The remaining notes are on the crystal's structure and ground state.", "r²SCAN can choose the wrong magnetic order, or give one to a crystal that really has none."], "caution": "The crystal's structure or ground state is in some doubt; see the notes after the results.", "values": {"sites": {"Na": {"Vzz_1e21_V_per_m2": -0.97, "asymmetry": 0.58, "Vzz_axis": "towards a neighbouring F", "isotope": "23Na", "quadrupole_coupling_size_MHz": 2.45, "highest_NQR_line_MHz": 1.29}, "Tc": {"Vzz_1e21_V_per_m2": 17.7, "asymmetry": 0.25, "isotope": "99Tc", "quadrupole_coupling_size_MHz": 55.3, "highest_NQR_line_MHz": 9.17}, "F1": {"Vzz_1e21_V_per_m2": 15.5, "asymmetry": 0.28}, "F2": {"Vzz_1e21_V_per_m2": 10.7, "asymmetry": 0.39}, "F3": {"Vzz_1e21_V_per_m2": 11.3, "asymmetry": 0.16}}}, "structure": {"cell": {"a": 9.079, "b": 6.619, "c": 7.741, "beta": 115.23}, "sites": [["Na", "4e", 0, 0.4755, 0.25], ["Tc", "4a", 0, 0, 0], ["F", "4e", 0, 0.0711, 0.25], ["F", "8f", 0.0215, 0.2858, 0.9733], ["F", "8f", 0.2308, 0.0321, 0.6218]], "relaxed_in": "r²SCAN", "starting_structure": "a calculated one from the Alexandria database"}, "ground_state": {"method": "r²SCAN", "program": "dft", "energy_above_hull_meV_per_atom": 14, "magnetic_order": "antiferromagnetic"}, "notes_on_the_results": {"notes": ["The remaining notes are on the crystal's structure and ground state.", "Without a U, the gap in r²SCAN of a compound with moments on an open d shell can be several times too narrow."]}, "run_times": {"this_property": ["r²SCAN single point with electric field gradients (14 atoms, 192 k-points, spin-polarised): 16 s on 16 vCPUs (AMD EPYC)."]}}